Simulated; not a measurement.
{"material": "amorphous Al₆₂Si₃₈ oxide", "family": "amorphous high-κ oxides", "design": {"base": "Al", "second": "Si", "second_percent": 38, "third": null, "third_percent": 0, "fourth": null, "fourth_percent": 0, "nitrogen": 0}, "nominal_atomic_percent": {"Al": 23.05, "O": 62.83, "Si": 14.13}, "method": "One cell of this glass, which learned potentials quenched from the melt and DFT then relaxed. One cell's values scatter about the glass's. Springs kept the hot anions from pairing. So fast a quench leaves more disorder than a real glass has, and the composition may really crystallise or unmix. VASP then calculated the cells in r²SCAN+rVV10 at one k-point, without spin. A cell counts as relaxed if no force is over 0.15 eV/Å. A learned potential proposes how the ions follow a strain or a field, and directions in which it slides are pinned. That can leave one cell's modulus a fifth too high. The moduli are Voigt's averages, an upper bound. Neighbours are counted within 1.32 times the cation's usual distance to its three nearest anions, and their means are over the cations. The mean bond length averages each kind of bond's median. The formation energy is from the elements' crystals and molecules, whose runs had their own cutoff and k-meshes, with no correction. The electrons' responses are plain r²SCAN's. The spectrum is of independent electrons on a finer mesh, with the empty bands raised by HSE06's shift. Tauc's line is fitted where α is 30,000 to 200,000 per cm, and no gap is given where it ends well below the cells' lowest transitions. The index is at 633 nm, from ε∞ in a finite field, with that spectrum's dispersion.", "check_against_measurements": {"summary": "Against measurements on dense films and bulk glasses of oxides and oxynitrides, this method's mean error, and its root-mean-square error in a change, were: density 1% low and 5% (45 cases); Young's modulus 18% low and 21% (29 cases); index 1% high and 3% (34 cases); dielectric constant κ 3% low and 37% (76 cases); Tauc gap 13% low and 23% (31 cases, and 1 with no value). Over amorphous materials of all sorts, they were 1% high and 2% for 50 bond lengths, and 1% high and 13% for 53 coordination numbers. No formation energy or thermal conductivity was compared.", "properties": {"density": {"bar": "met", "least_change_taken_as_resolved": "12%"}, "Young's modulus": {"bar": "missed, with an error in a change of 21% (23% among films), against a bar of 11% and 64% for predicting no change", "least_change_taken_as_resolved": "26%"}, "refractive index": {"bar": "missed, with an error in a change of 4.1% among films, against a bar of 3.5% and 19% for predicting no change", "least_change_taken_as_resolved": "7%"}, "dielectric constant κ": {"bar": "missed, with an error in a change of 37% (45% among films), against a bar of 15% and 90% for predicting no change", "least_change_taken_as_resolved": "57%"}, "Tauc gap": {"bar": "missed, with an error in a change of 23%, against a bar of 9% and 39% for predicting no change", "least_change_taken_as_resolved": "26%"}, "mean bond length": {"bar": "missed, with an error in a change of 2.7% among films, against a bar of 2% and 22% for predicting no change", "least_change_taken_as_resolved": "4%"}, "mean coordination number": {"bar": "missed, with an error in a change of 13% (15% among films), against a bar of 10% and 69% for predicting no change", "least_change_taken_as_resolved": "17%"}}}, "atoms_in_the_cell": {"Al": 22, "O": 61, "Si": 14}, "density_g_per_cm3": 2.462, "youngs_modulus_gpa": 86.682, "mean_coordination": 4.167, "mean_bond_length_angstrom": 1.727, "formation_energy_ev_per_atom": -3.063, "static_dielectric_constant": 5.511, "refractive_index": 1.529, "tauc_gap_ev": 6.04, "bulk_modulus_gpa": 62.087, "shear_modulus_gpa": 34.199, "electronic_dielectric_constant": 2.308, "hse06_gap_between_levels_at_gamma_ev": 5.218, "failures": [], "structure_from_the_learned_potential": {"cubic_cell_side_angstrom": 10.962, "positions_angstrom": {"Al": [[6.3, 6.59, 2.154], [8.785, 0.716, 9.986], [3.151, 6.681, 10.002], [3.585, 5.255, 7.223], [8.336, 10.018, 7.341], [0.945, 7.203, 6.564], [5.998, 3.32, 2.121], [7.466, 7.611, 7.035], [0.494, 10.827, 8.845], [8.687, 5.927, 0.373], [4.529, 3.617, 9.348], [1.809, 10.274, 2.942], [5.488, 1.31, 10.757], [7.611, 3.61, 9.68], [0.315, 0.996, 0.873], [5.512, 9.576, 5.48], [10.021, 1.024, 3.264], [0.696, 1.842, 6.073], [3.327, 1.989, 1.908], [0.595, 9.805, 6.169], [9.551, 8.497, 9.511], [3.498, 8.391, 7.497]], "O": [[4.333, 8.086, 5.821], [2.432, 1.815, 5.646], [3.861, 4.943, 10.379], [6.035, 2.872, 10.016], [7.128, 0.461, 10.782], [0.115, 8.079, 5.247], [2.583, 4.175, 8.153], [4.301, 10.821, 5.448], [8.39, 8.447, 8.24], [7.719, 3.737, 7.986], [9.002, 8.849, 3.601], [10.745, 1.597, 4.656], [3.865, 2.042, 9.792], [7.55, 5.148, 10.338], [9.596, 9.791, 6.032], [0.139, 4.506, 9.368], [1.844, 8.703, 6.969], [6.75, 4.241, 5.729], [10.843, 9.249, 8.702], [3.026, 6.366, 1.202], [3.027, 3.704, 1.751], [8.534, 7.293, 5.705], [6.267, 8.932, 10.251], [4.427, 5.393, 5.481], [8.575, 0.426, 8.309], [0.599, 0.353, 7.112], [10.937, 6.5, 7.753], [6.791, 9.303, 6.66], [1.746, 10.318, 4.749], [3.619, 6.752, 8.223], [6.583, 6.241, 7.457], [4.465, 9.482, 8.37], [7.82, 6.885, 1.477], [8.443, 0.383, 3.274], [3.157, 7.015, 3.612], [5.376, 4.973, 1.527], [10.145, 2.092, 1.732], [6.249, 6.049, 3.815], [2.132, 10.812, 9.468], [5.059, 7.807, 2.012], [5.057, 4.279, 7.797], [0.316, 10.935, 2.318], [1.341, 2.254, 9.321], [0.377, 3.22, 7.046], [2.977, 0.78, 3.196], [9.833, 6.838, 10.163], [2.543, 8.983, 2.114], [8.778, 2.52, 10.516], [4.556, 10.782, 10.752], [9.7, 4.629, 1.028], [5.034, 1.972, 1.423], [10.572, 0.575, 10.31], [7.672, 3.109, 1.888], [1.454, 6.697, 9.965], [7.214, 9.6, 1.73], [2.348, 6.257, 6.027], [6.47, 9.669, 4.091], [8.821, 9.657, 10.628], [3.764, 8.201, 10.545], [2.085, 1.362, 0.688], [5.338, 3.49, 3.716]], "Si": [[0.139, 6.125, 9.314], [7.285, 9.786, 0.174], [6.65, 4.653, 7.278], [2.465, 1.295, 9.99], [4.696, 9.374, 9.975], [1.075, 3.58, 8.417], [9.055, 3.186, 1.088], [3.795, 4.929, 1.085], [5.768, 4.755, 4.59], [9.454, 8.406, 5.073], [2.986, 0.546, 4.899], [7.77, 9.89, 3.205], [3.487, 7.688, 2.12], [3.605, 6.788, 5.086]]}}, "structure_relaxed_by_dft": {"cubic_cell_side_angstrom": 10.98, "positions_angstrom": {"Al": [[6.322, 6.597, 2.144], [8.8, 0.719, 10.007], [3.16, 6.693, 10.017], [3.588, 5.267, 7.232], [8.358, 10.042, 7.357], [0.953, 7.215, 6.564], [6.007, 3.322, 2.127], [7.47, 7.64, 7.055], [0.492, 10.826, 8.866], [8.723, 5.932, 0.376], [4.507, 3.624, 9.344], [1.814, 10.293, 2.94], [5.494, 1.32, 10.77], [7.609, 3.615, 9.702], [0.313, 0.991, 0.875], [5.523, 9.6, 5.5], [10.036, 1.024, 3.269], [0.686, 1.831, 6.093], [3.332, 1.993, 1.906], [0.603, 9.82, 6.163], [9.56, 8.507, 9.54], [3.501, 8.403, 7.506]], "O": [[4.348, 8.107, 5.839], [2.422, 1.808, 5.667], [3.872, 4.959, 10.393], [6.029, 2.881, 10.017], [7.133, 0.468, 10.801], [0.111, 8.089, 5.254], [2.604, 4.169, 8.176], [4.303, 10.835, 5.444], [8.416, 8.465, 8.253], [7.725, 3.755, 8.007], [9.014, 8.873, 3.611], [10.756, 1.57, 4.675], [3.86, 2.055, 9.825], [7.577, 5.148, 10.374], [9.618, 9.8, 6.048], [0.14, 4.514, 9.38], [1.848, 8.718, 6.969], [6.763, 4.264, 5.741], [10.871, 9.245, 8.754], [3.042, 6.379, 1.206], [3.039, 3.709, 1.745], [8.533, 7.315, 5.72], [6.272, 8.955, 10.262], [4.442, 5.408, 5.49], [8.598, 0.429, 8.329], [0.595, 0.337, 7.133], [10.976, 6.504, 7.76], [6.806, 9.333, 6.682], [1.744, 10.333, 4.749], [3.616, 6.765, 8.234], [6.591, 6.263, 7.472], [4.465, 9.502, 8.375], [7.854, 6.887, 1.485], [8.455, 0.383, 3.257], [3.193, 7.04, 3.615], [5.392, 4.976, 1.526], [10.154, 2.082, 1.733], [6.253, 6.06, 3.808], [2.131, 10.834, 9.479], [5.083, 7.811, 1.994], [5.065, 4.301, 7.809], [0.316, 10.954, 2.324], [1.339, 2.264, 9.352], [0.382, 3.213, 7.065], [2.969, 0.791, 3.2], [9.85, 6.843, 10.171], [2.569, 9.008, 2.118], [8.778, 2.521, 10.539], [4.559, 10.809, 10.752], [9.726, 4.628, 1.032], [5.041, 1.979, 1.422], [10.587, 0.569, 10.33], [7.685, 3.114, 1.898], [1.462, 6.69, 9.991], [7.217, 9.611, 1.734], [2.364, 6.273, 6.032], [6.484, 9.687, 4.11], [8.823, 9.68, 10.644], [3.77, 8.216, 10.556], [2.084, 1.36, 0.695], [5.35, 3.497, 3.725]], "Si": [[0.144, 6.136, 9.326], [7.287, 9.809, 0.177], [6.657, 4.672, 7.293], [2.463, 1.299, 10.013], [4.7, 9.393, 9.982], [1.082, 3.583, 8.436], [9.069, 3.187, 1.092], [3.808, 4.94, 1.08], [5.779, 4.769, 4.598], [9.466, 8.418, 5.083], [2.985, 0.549, 4.905], [7.776, 9.908, 3.21], [3.509, 7.706, 2.116], [3.626, 6.808, 5.093]]}}, "run_times": ["melt and quench on the learned potential PET-MAD-S 1.6, 3 runs (97 atoms): 4,345 to 4,483 s each on 4 vCPUs (Intel Xeon).", "r²SCAN+rVV10 relaxation in VASP, 6 runs (97 to 102 atoms): 264 to 359 s each on 16 vCPUs (AMD EPYC, Intel Xeon).", "r²SCAN response to a field in VASP, 4 runs (97 to 102 atoms): 724 to 1,826 s each on 16 vCPUs (AMD EPYC, Intel Xeon).", "r²SCAN response to a field in VASP (again, by damped steps, as the Born charges had missed their sum rule) (97 atoms): 860 s on 16 vCPUs (AMD EPYC).", "r²SCAN+rVV10 force constants in VASP, 4 runs (97 to 102 atoms): 426 to 778 s each on 16 vCPUs (AMD EPYC).", "r²SCAN+rVV10 elastic constants in VASP, 6 runs (97 to 102 atoms): 532 to 1,011 s each on 16 vCPUs (AMD EPYC, Intel Xeon).", "HSE06 levels in VASP, 4 runs (97 to 102 atoms): 115 to 125 s each on 16 vCPUs (AMD EPYC, Intel Xeon).", "r²SCAN optical spectrum in VASP, 4 runs (97 to 102 atoms): 314 to 638 s each on 16 vCPUs (AMD EPYC, Intel Xeon).", "melt and quench on the learned potential PET-MAD-S 1.6 (with VASP's single points, to correct its pressure), 3 runs (102 atoms): 2,758 to 7,194 s each on 4 vCPUs (AMD EPYC, Intel Xeon)."]}